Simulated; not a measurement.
{"formula": "Ca2Hf3S8", "space_group": "C2/m", "property": "electronic permittivity and Born charges", "method": {"name": "HSE06 perturbation theory, with the ions held, on the structure from r²SCAN", "program": "dft", "known_error": "In our tests of HSE06 on 19 crystals without moments, the electronic permittivity was typically 2% from the measured one, and at worst 35% too low."}, "notes": ["The indices and the reflectance, at normal incidence, hold well below the gap and above the vibrations, and the polarisability is by Clausius and Mossotti's relation. A single permittivity is a mean over directions, and the single index and the reflectance follow from the mean electronic permittivity. The principal indices are listed lowest first, and the birefringence is their spread.", "Tensors have x along a and y in the plane of a and b, and a Born tensor is that of the atom at its site's listed position, with a row for each direction of the field. An element's sites are numbered in the structure's order.", "The structure's stability wasn't tested in HSE06.", "The values leave out spin–orbit coupling.", "The remaining notes are on the crystal's structure and ground state.", "The gap in r²SCAN is typically 20 to 30% too narrow, by our tests."], "caution": "Some of these results are doubtful; see the notes after them.", "values": {"electronic_permittivity": 5.58, "refractive_index": 2.36, "principal_refractive_indices": [2.193, 2.424, 2.459], "birefringence": 0.267, "reflectance_below_the_gap": 0.164, "electronic_polarisability_Å3_per_formula_unit": 45.1, "electronic_permittivity_tensor": [[4.89, 0, -0.28], [0, 6.05, 0], [-0.28, 0, 5.8]], "born_charges_e": [{"site": "Ca", "mean": 2.69, "tensor": [[3.49, 0, 0.43], [0, 2.16, 0], [0.62, 0, 2.41]]}, {"site": "Hf1", "mean": 5.06, "tensor": [[4.06, 0, -1.94], [0, 4.73, 0], [-2.21, 0, 6.4]]}, {"site": "Hf2", "mean": 4.63, "tensor": [[2.49, 0, -0.18], [0, 6.51, 0], [-0.15, 0, 4.88]]}, {"site": "S1", "mean": -2.52, "tensor": [[-1.54, 0, 0.06], [0, -2.78, 0], [0.16, 0, -3.23]]}, {"site": "S2", "mean": -2.45, "tensor": [[-2.29, 0, 0.62], [0, -3.82, 0], [0.61, 0, -1.24]]}, {"site": "S3", "mean": -2.44, "tensor": [[-2.09, -0.6, 0.02], [-0.73, -2.22, 0.42], [-0.07, 0.32, -3.01]]}]}, "structure": {"cell": {"a": 13.799, "b": 7.497, "c": 6.39, "beta": 108.93}, "sites": [["Ca", "4i", 0.2614, 0, 0.8394], ["Hf", "2a", 0, 0, 0], ["Hf", "4h", 0, 0.2636, 0.5], ["S", "4i", 0.1072, 0, 0.4069], ["S", "4i", 0.3875, 0, 0.5629], ["S", "8j", 0.1108, 0.2336, 0.9029]], "relaxed_in": "r²SCAN", "starting_structure": "a calculated one from the Alexandria database"}, "ground_state": {"method": "r²SCAN", "program": "dft", "energy_above_hull_meV_per_atom": 21, "magnetic_order": "none"}, "notes_on_the_results": {"notes": ["Those differ slightly, which adds to the error of any difference between the runs, and can by itself fail a check.", "The field's k-mesh was a little too coarse. So HSE06's response is corrected by two thirds of the change that r²SCAN shows from that mesh to a converged one, since HSE06's electronic permittivity changed by about that share in our tests. Uncorrected, the mean electronic permittivity is 5.49."]}, "run_times": {"this_property": ["HSE06 single point (13 atoms, 24 k-points): 14 s on 16 vCPUs (AMD EPYC).", "HSE06 DFPT permittivity and Born charges with their ground state (13 atoms, 24 k-points): 11 min on 32 vCPUs (AMD EPYC).", "r²SCAN DFPT permittivity and Born charges with their ground state (13 atoms, 24 k-points): 75 s on 16 vCPUs (AMD EPYC).", "r²SCAN DFPT permittivity and Born charges with their ground state (13 atoms, 48 k-points, further k-points of its own for the field's response): 42 s on 16 vCPUs (AMD EPYC).", "Together these used 6.3 vCPU-hours."]}}